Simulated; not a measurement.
{"formula": "AgCuSnF6", "space_group": "P-31c", "property": "band gap", "method": {"name": "HSE06, without phonons or spin–orbit coupling", "program": "dft", "known_error": "In our tests on 80 compounds of Cu or Ag, HSE06 missed the measured gap by 0.35 eV on average, and was usually too narrow."}, "notes": ["HSE06 with spin–orbit coupling isn't set up here for magnets.", "Spin–orbit coupling, which is left out, may change this gap.", "The remaining notes are on the crystal's structure and ground state.", "Without a U, r²SCAN can turn an insulating oxide or halide with moments into a metal.", "r²SCAN can give a metal moments that are too large, or that the real one lacks, and can choose the wrong order."], "caution": "Some of these results are doubtful; see the notes after them.", "structure": {"cell": {"a": 5.628, "c": 9.811}, "sites": [["Ag", "2b", 0, 0, 0], ["Cu", "2c", "1/3", "2/3", 0.25], ["Sn", "2d", "2/3", "1/3", 0.25], ["F", "12i", 0.0307, 0.3803, 0.6384]], "relaxed_in": "r²SCAN", "starting_structure": "a calculated one from the Alexandria database"}, "values": {"band_gap_eV": 1.25, "gap_type": "direct", "valence_top_at": "Γ", "conduction_bottom_at": "Γ", "least_direct_gap_eV": 1.25, "band_gap_with_spin_orbit_eV": null}, "ground_state": {"method": "r²SCAN", "program": "dft", "energy_above_hull_meV_per_atom": 120, "band_gap_eV": 0.0, "band_gap_with_spin_orbit_eV": 0.0, "magnetic_order": "ferromagnetic", "kind_of_order_is_decided_in_this_method": false}, "notes_on_the_results": {"notes": ["HSE06 loses the moments that r²SCAN has, so its result is for a state without any.", "The structure was relaxed as a metal's, since r²SCAN leaves it no gap.", "The remaining notes are on the crystal's structure and ground state.", "The magnetic order is undecided, since the lowest states are too close to rank with confidence."]}, "run_times": {"this_property": ["HSE06 single point with band energies, 2 runs (18 atoms, 75 k-points, spin-polarised): 86 s (bands at 3 k-points) and 90 s (bands at 6 k-points) on 16 vCPUs (AMD EPYC)."]}}